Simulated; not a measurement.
{"formula": "VP3O9", "space_group": "P2_12_12_1", "property": "refractive index and optical absorption", "method": {"name": "r²SCAN+U by independent particles, moved to HSE06's gap, without excitons, local fields, phonons or spin–orbit coupling", "program": "dft", "known_error": "We have no test on magnets, and in our tests on 54 other crystals with direct gaps over 1.2 eV, it missed the refractive index measured below the gap by 3% on average."}, "notes": ["In a magnet one shift for all transitions is crude, and those within an ion's own shell, which colour many such crystals, are missing.", "The onsets share the error of HSE06's gap. In our tests on seven magnetic oxides of Ti or V, HSE06's gap was 0.9 to 2.2 eV wider than the measured one.", "Coordinates of k are in the reciprocal axes of the conventional cell.", "The remaining notes are on the crystal's structure and ground state.", "In our tests on oxides, the gap in r²SCAN with a U missed measured ones by 0.5 eV on average, and was about as often too wide as too narrow.", "r²SCAN+U can choose the wrong magnetic order, or give one to a crystal that really has none."], "caution": "The crystal's structure or ground state is in some doubt; see the notes after the results.", "structure": {"cell": {"a": 8.414, "b": 8.397, "c": 9.086}, "sites": [["V", "4a", 0.154, 0.125, 0.1106], ["P", "4a", 0.0226, 0.3178, 0.8285], ["P", "4a", 0.1891, 0.468, 0.301], ["P", "4a", 0.1984, 0.8166, 0.9173], ["O", "4a", 0.0398, 0.7647, 0.8295], ["O", "4a", 0.0752, 0.5953, 0.3433], ["O", "4a", 0.1077, 0.1826, 0.9003], ["O", "4a", 0.1124, 0.8878, 0.586], ["O", "4a", 0.1416, 0.4522, 0.7778], ["O", "4a", 0.1538, 0.8841, 0.0623], ["O", "4a", 0.159, 0.366, 0.1693], ["O", "4a", 0.1973, 0.0841, 0.3208], ["O", "4a", 0.2228, 0.3551, 0.4413]], "relaxed_in": "r²SCAN+U (U = 1 eV on V)", "starting_structure": "a calculated one from the Alexandria database"}, "values": {"refractive_index_at_long_wavelengths": 1.64, "electronic_permittivity": 2.68, "refractive_index_at_589_nm": 1.65, "refractive_index_at_589_nm_by_polarisation": {"along a": 1.67, "along b": 1.63, "along c": 1.66}, "birefringence_at_long_wavelengths": 0.032, "birefringence_at_589_nm": 0.037, "abbe_number": 53, "onset_of_direct_absorption_at_1_per_μm_eV": 3.56, "onset_above_band_gap_eV": 0.08, "onset_of_direct_absorption_at_10_per_μm_eV": 5.57, "direct_absorption_at_589_nm_per_μm": 0, "efficiency_of_an_ideal_solar_cell_0.5_μm_thick_by_direct_absorption_percent": 0.8}, "ground_state": {"method": "r²SCAN+U", "program": "dft", "energy_above_hull_meV_per_atom": 22, "magnetic_order": "ferromagnetic", "kind_of_order_is_decided_in_this_method": false}, "notes_on_the_results": {"notes": ["Every transition is moved up by 1.69 eV, which makes the least direct gap 3.49 eV, as in HSE06. That is also its band gap, to within 0.02 eV.", "The transition across r²SCAN+U's least direct gap, at a point near k = (0.17, 0, 0), is forbidden or nearly so: its Kane energy 2|p|²/m is under 0.01 eV. No transition at that point up to 3.0 eV higher has a mean Kane energy of 1 eV.", "The polarisations' onsets lie close together: their spread, from where one reaches 1 per μm to where all do, is 0.06 eV.", "Up to 10 eV, the mean ε₂, smoothed by 0.1 eV, has peaks of 0.66 at 6.0 eV and 1.7 at 8.9 eV.", "The remaining notes are on the crystal's structure and ground state.", "The crystal lies 22 meV per atom above another structure of this formula, a measured one (COD 1530419) in space group Cc.", "The magnetic order is undecided, since the lowest states are too close to rank with confidence.", "The gap depends on the order: in r²SCAN+U and on the same k-points, another state, with opposed spins and no net moment, has a gap that is 0.06 eV wider."]}, "run_times": {"this_property": ["HSE06 single point with band energies (52 atoms, 3×3×3 k-mesh, bands at 10 k-points, spin-polarised): 4.6 min on 32 vCPUs (Intel Xeon).", "r²SCAN+U single point with independent-particle optics (52 atoms, 72 k-points, 36-point k-mesh for the optics, 331 bands, k·p interpolation between the k-points, spin-polarised): 4.6 min on 16 vCPUs (Intel Xeon).", "r²SCAN+U single point with independent-particle optics (52 atoms, 72 k-points, 1 k-point for the optics, 91 empty bands, spin-polarised): 2.5 min on 16 vCPUs (AMD EPYC).", "Together these used 4.3 vCPU-hours."]}}